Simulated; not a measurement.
{"material": "amorphous La₀.₆Ca₀.₄O₁.₃ on GaN", "family": "amorphous insulators on GaN and silicon carbide", "design": {"channel": "GaN", "host": "La", "guest": "Ca", "share": 0.4, "nitrogen": 0}, "what": "one periodic stack of amorphous La₀.₆Ca₀.₄O₁.₃ and GaN(0001), with two interfaces", "formula": "Ca17Ga120La26H18N120O65", "method": "Quenched from the melt with the learned potential PET-MAD, and partly relaxed in r²SCAN with the channel's inner planes held. The barriers use this stack's line-up, HSE06 edges for the channel, and dielectric-dependent PBE0 edges for the vibrating glass. The channel is two mirrored halves, whose backs are capped with hydrogen and face each other across a gap.", "check_against_measurements": {"summary": "Barriers for holes were compared with 18 photoemission values from three groups, mostly of simple oxides on GaN. A change of insulator within one group's values was 0.63 eV off, against 1.03 eV for predicting no change, but among the metal oxides alone it was hardly better than predicting no change. Barriers for electrons failed the same check (1.6 eV off, no better than no change), and oxynitrides, the interface's own dipole and the other properties are unchecked.", "properties": {"barrier for holes": {"bar": "missed, with an error in a change of 0.63 eV, where 0.5 was allowed and predicting no change gives 1.03", "least_change_taken_as_resolved": "0.65 eV"}}, "failed": {"barrier for electrons": "an error in a change of 1.63 eV, against a bar of 0.50 and 1.60 for predicting no change"}}, "known_limit": "Against 12 measured cases on GaN and SiC, ten of this method's conduction edges were within about 0.8 eV, as often high as low. MgO's was about 3 eV too low, and that of an oxide of Al and Ti 1.5 eV too high. So a change in the barrier for electrons between insulators was no better than predicting none.", "caveats": ["By our own rule, a cell is partly crystallised if its cations' strongest Bragg peak is over half a perfect crystal's. Glassy ones have 0.15 to 0.4 of it, and some lie between.", "The hybrid's gaps of these glasses can miss those of real films by about 2 eV either way. Silica's is 9.9 eV against a measured 8.9 (Afanas'ev and Stesmans, 2000), and MgO's barriers on GaN are 2.3 eV for holes and 0.1 for electrons, against a measured 1.2 and 2.8 (Supardan and colleagues, 2019)."], "against_photoemission": "This very pair wasn't compared. In the check's La₂O₃ on GaN, the barrier for holes is 0.97 eV below one group's measured value. This design may miss by another amount.", "quench_ps": 13.8, "partly_crystallised": false, "strongest_bragg_peak_of_the_cations": 0.473, "barriers_ev": {"electrons": 1.7, "holes": 0.129}, "r2scan_gap_at_one_k_point_ev": 1.684, "largest_force_left_ev_angstrom": 0.767, "structure_from_learned_potential": {"lattice_angstrom": [[9.567, 5.524, 0.0], [-9.567, 5.524, 0.0], [0.0, 0.0, 48.994]], "sites_fractional": [["Ga", 0.0001, 0.4927, 0.5662], ["Ga", 0.1739, 0.8373, 0.5746], ["Ga", 0.9998, 0.004, 0.5767], ["Ga", 0.1725, 0.3329, 0.5755], ["Ga", 0.3333, 0.6641, 0.5634], ["Ga", 0.3374, 0.163, 0.5741], ["Ga", 0.5061, 0.5032, 0.575], ["Ga", 0.6695, 0.8347, 0.5651], ["Ga", 0.5041, 0.9954, 0.5747], ["Ga", 0.6685, 0.3298, 0.5658], ["Ga", 0.8421, 0.6722, 0.5758], ["Ga", 0.837, 0.1752, 0.5736], ["N", 0.1648, 0.6641, 0.5589], ["N", 0.3403, 0.9983, 0.5598], ["N", 0.1707, 0.1667, 0.561], ["N", 0.3387, 0.4992, 0.5594], ["N", 0.5004, 0.8306, 0.5575], ["N", 0.5034, 0.3362, 0.5601], ["N", 0.6739, 0.6684, 0.56], ["N", 0.8337, 0.0053, 0.5599], ["N", 0.665, 0.1624, 0.5585], ["N", 0.8362, 0.5006, 0.5597], ["N", 0.0058, 0.8384, 0.5614], ["N", 0.0088, 0.3322, 0.5586], ["Ga", 0.1655, 0.6683, 0.5179], ["Ga", 0.3343, 0.0003, 0.5203], ["Ga", 0.1668, 0.1659, 0.521], ["Ga", 0.3334, 0.4963, 0.519], ["Ga", 0.501, 0.8356, 0.5174], ["Ga", 0.4979, 0.3328, 0.5194], ["Ga", 0.6675, 0.6647, 0.5194], ["Ga", 0.8366, 0.0029, 0.5194], ["Ga", 0.6661, 0.1642, 0.5188], ["Ga", 0.8335, 0.5017, 0.5184], ["Ga", 0.0012, 0.8353, 0.5211], ["Ga", 0.0016, 0.3314, 0.5188], ["N", 0.0, 0.5, 0.5066], ["N", 0.1667, 0.8333, 0.5066], ["N", 0.0, 0.0, 0.5066], ["N", 0.1667, 0.3333, 0.5066], ["N", 0.3333, 0.6667, 0.5066], ["N", 0.3333, 0.1667, 0.5066], ["N", 0.5, 0.5, 0.5066], ["N", 0.6667, 0.8333, 0.5066], ["N", 0.5, 0.0, 0.5066], ["N", 0.6667, 0.3333, 0.5066], ["N", 0.8333, 0.6667, 0.5066], ["N", 0.8333, 0.1667, 0.5066], ["Ga", 0.0, 0.5, 0.4667], ["Ga", 0.1667, 0.8333, 0.4667], ["Ga", 0.0, 0.0, 0.4667], ["Ga", 0.1667, 0.3333, 0.4667], ["Ga", 0.3333, 0.6667, 0.4667], ["Ga", 0.3333, 0.1667, 0.4667], ["Ga", 0.5, 0.5, 0.4667], ["Ga", 0.6667, 0.8333, 0.4667], ["Ga", 0.5, 0.0, 0.4667], ["Ga", 0.6667, 0.3333, 0.4667], ["Ga", 0.8333, 0.6667, 0.4667], ["Ga", 0.8333, 0.1667, 0.4667], ["N", 0.1667, 0.6667, 0.4536], ["N", 0.3333, 1.0, 0.4536], ["N", 0.1667, 0.1667, 0.4536], ["N", 0.3333, 0.5, 0.4536], ["N", 0.5, 0.8333, 0.4536], ["N", 0.5, 0.3333, 0.4536], ["N", 0.6667, 0.6667, 0.4536], ["N", 0.8333, 1.0, 0.4536], ["N", 0.6667, 0.1667, 0.4536], ["N", 0.8333, 0.5, 0.4536], ["N", 0.0, 0.8333, 0.4536], ["N", 1.0, 0.3333, 0.4536], ["Ga", 0.1667, 0.6667, 0.4136], ["Ga", 0.3333, 1.0, 0.4136], ["Ga", 0.1667, 0.1667, 0.4136], ["Ga", 0.3333, 0.5, 0.4136], ["Ga", 0.5, 0.8333, 0.4136], ["Ga", 0.5, 0.3333, 0.4136], ["Ga", 0.6667, 0.6667, 0.4136], ["Ga", 0.8333, 1.0, 0.4136], ["Ga", 0.6667, 0.1667, 0.4136], ["Ga", 0.8333, 0.5, 0.4136], ["Ga", 0.0, 0.8333, 0.4136], ["Ga", 1.0, 0.3333, 0.4136], ["N", 0.0, 0.5, 0.4006], ["N", 0.1667, 0.8333, 0.4006], ["N", 0.0, 0.0, 0.4006], ["N", 0.1667, 0.3333, 0.4006], ["N", 0.3333, 0.6667, 0.4006], ["N", 0.3333, 0.1667, 0.4006], ["N", 0.5, 0.5, 0.4006], ["N", 0.6667, 0.8333, 0.4006], ["N", 0.5, 0.0, 0.4006], ["N", 0.6667, 0.3333, 0.4006], ["N", 0.8333, 0.6667, 0.4006], ["N", 0.8333, 0.1667, 0.4006], ["Ga", 0.0, 0.5, 0.3606], ["Ga", 0.1667, 0.8333, 0.3606], ["Ga", 0.0, 0.0, 0.3606], ["Ga", 0.1667, 0.3333, 0.3606], ["Ga", 0.3333, 0.6667, 0.3606], ["Ga", 0.3333, 0.1667, 0.3606], ["Ga", 0.5, 0.5, 0.3606], ["Ga", 0.6667, 0.8333, 0.3606], ["Ga", 0.5, 0.0, 0.3606], ["Ga", 0.6667, 0.3333, 0.3606], ["Ga", 0.8333, 0.6667, 0.3606], ["Ga", 0.8333, 0.1667, 0.3606], ["N", 0.1667, 0.6667, 0.3476], ["N", 0.3333, 1.0, 0.3476], ["N", 0.1667, 0.1667, 0.3476], ["N", 0.3333, 0.5, 0.3476], ["N", 0.5, 0.8333, 0.3476], ["N", 0.5, 0.3333, 0.3476], ["N", 0.6667, 0.6667, 0.3476], ["N", 0.8333, 1.0, 0.3476], ["N", 0.6667, 0.1667, 0.3476], ["N", 0.8333, 0.5, 0.3476], ["N", 0.0, 0.8333, 0.3476], ["N", 1.0, 0.3333, 0.3476], ["H", 0.3333, 1.0, 0.3268], ["H", 0.1667, 0.1667, 0.3268], ["H", 0.3333, 0.5, 0.3268], ["H", 0.5, 0.8333, 0.3268], ["H", 0.6667, 0.6667, 0.3268], ["H", 0.6667, 0.1667, 0.3268], ["H", 0.8333, 0.5, 0.3268], ["H", 0.0, 0.8333, 0.3268], ["H", 1.0, 0.3333, 0.3268], ["Ga", 0.9963, 0.4944, 0.9985], ["Ga", 0.1648, 0.8353, 0.0089], ["Ga", 0.9982, 0.0109, 0.9992], ["Ga", 0.1668, 0.3366, 0.0065], ["Ga", 0.3353, 0.6875, 0.0003], ["Ga", 0.3372, 0.1633, 0.9982], ["Ga", 0.4818, 0.4956, 0.9986], ["Ga", 0.666, 0.8257, 0.9985], ["Ga", 0.5235, 0.0104, 0.9997], ["Ga", 0.6696, 0.3458, 0.9977], ["Ga", 0.8422, 0.6738, 0.9979], ["Ga", 0.8084, 0.1489, 0.0014], ["N", 0.1594, 0.6638, 0.0138], ["N", 0.3425, 0.9984, 0.0122], ["N", 0.1724, 0.1707, 0.0127], ["N", 0.3266, 0.5121, 0.0138], ["N", 0.5078, 0.8386, 0.0136], ["N", 0.4962, 0.3347, 0.0115], ["N", 0.6632, 0.6565, 0.0114], ["N", 0.8274, 0.9944, 0.0138], ["N", 0.6658, 0.1834, 0.0155], ["N", 0.8383, 0.5066, 0.0123], ["N", 0.0019, 0.8457, 0.0138], ["N", 0.9899, 0.3219, 0.0119], ["Ga", 0.1657, 0.6636, 0.054], ["Ga", 0.3377, 0.0026, 0.0535], ["Ga", 0.1674, 0.1652, 0.0534], ["Ga", 0.335, 0.503, 0.0539], ["Ga", 0.5021, 0.8345, 0.0532], ["Ga", 0.5008, 0.334, 0.052], ["Ga", 0.6663, 0.6652, 0.0519], ["Ga", 0.832, 0.9986, 0.0532], ["Ga", 0.6664, 0.1694, 0.0541], ["Ga", 0.8332, 0.5005, 0.0522], ["Ga", 0.997, 0.8341, 0.054], ["Ga", 0.9968, 0.3318, 0.0533], ["N", 0.0, 0.5, 0.0661], ["N", 0.1667, 0.8333, 0.0661], ["N", 0.0, 0.0, 0.0661], ["N", 0.1667, 0.3333, 0.0661], ["N", 0.3333, 0.6667, 0.0661], ["N", 0.3333, 0.1667, 0.0661], ["N", 0.5, 0.5, 0.0661], ["N", 0.6667, 0.8333, 0.0661], ["N", 0.5, 0.0, 0.0661], ["N", 0.6667, 0.3333, 0.0661], ["N", 0.8333, 0.6667, 0.0661], ["N", 0.8333, 0.1667, 0.0661], ["Ga", 0.0, 0.5, 0.106], ["Ga", 0.1667, 0.8333, 0.106], ["Ga", 0.0, 0.0, 0.106], ["Ga", 0.1667, 0.3333, 0.106], ["Ga", 0.3333, 0.6667, 0.106], ["Ga", 0.3333, 0.1667, 0.106], ["Ga", 0.5, 0.5, 0.106], ["Ga", 0.6667, 0.8333, 0.106], ["Ga", 0.5, 0.0, 0.106], ["Ga", 0.6667, 0.3333, 0.106], ["Ga", 0.8333, 0.6667, 0.106], ["Ga", 0.8333, 0.1667, 0.106], ["N", 0.1667, 0.6667, 0.1191], ["N", 0.3333, 1.0, 0.1191], ["N", 0.1667, 0.1667, 0.1191], ["N", 0.3333, 0.5, 0.1191], ["N", 0.5, 0.8333, 0.1191], ["N", 0.5, 0.3333, 0.1191], ["N", 0.6667, 0.6667, 0.1191], ["N", 0.8333, 1.0, 0.1191], ["N", 0.6667, 0.1667, 0.1191], ["N", 0.8333, 0.5, 0.1191], ["N", 0.0, 0.8333, 0.1191], ["N", 1.0, 0.3333, 0.1191], ["Ga", 0.1667, 0.6667, 0.159], ["Ga", 0.3333, 1.0, 0.159], ["Ga", 0.1667, 0.1667, 0.159], ["Ga", 0.3333, 0.5, 0.159], ["Ga", 0.5, 0.8333, 0.159], ["Ga", 0.5, 0.3333, 0.159], ["Ga", 0.6667, 0.6667, 0.159], ["Ga", 0.8333, 1.0, 0.159], ["Ga", 0.6667, 0.1667, 0.159], ["Ga", 0.8333, 0.5, 0.159], ["Ga", 0.0, 0.8333, 0.159], ["Ga", 1.0, 0.3333, 0.159], ["N", 0.0, 0.5, 0.1721], ["N", 0.1667, 0.8333, 0.1721], ["N", 0.0, 0.0, 0.1721], ["N", 0.1667, 0.3333, 0.1721], ["N", 0.3333, 0.6667, 0.1721], ["N", 0.3333, 0.1667, 0.1721], ["N", 0.5, 0.5, 0.1721], ["N", 0.6667, 0.8333, 0.1721], ["N", 0.5, 0.0, 0.1721], ["N", 0.6667, 0.3333, 0.1721], ["N", 0.8333, 0.6667, 0.1721], ["N", 0.8333, 0.1667, 0.1721], ["Ga", 0.0, 0.5, 0.212], ["Ga", 0.1667, 0.8333, 0.212], ["Ga", 0.0, 0.0, 0.212], ["Ga", 0.1667, 0.3333, 0.212], ["Ga", 0.3333, 0.6667, 0.212], ["Ga", 0.3333, 0.1667, 0.212], ["Ga", 0.5, 0.5, 0.212], ["Ga", 0.6667, 0.8333, 0.212], ["Ga", 0.5, 0.0, 0.212], ["Ga", 0.6667, 0.3333, 0.212], ["Ga", 0.8333, 0.6667, 0.212], ["Ga", 0.8333, 0.1667, 0.212], ["N", 0.1667, 0.6667, 0.2251], ["N", 0.3333, 1.0, 0.2251], ["N", 0.1667, 0.1667, 0.2251], ["N", 0.3333, 0.5, 0.2251], ["N", 0.5, 0.8333, 0.2251], ["N", 0.5, 0.3333, 0.2251], ["N", 0.6667, 0.6667, 0.2251], ["N", 0.8333, 1.0, 0.2251], ["N", 0.6667, 0.1667, 0.2251], ["N", 0.8333, 0.5, 0.2251], ["N", 0.0, 0.8333, 0.2251], ["N", 1.0, 0.3333, 0.2251], ["H", 0.3333, 1.0, 0.2459], ["H", 0.1667, 0.1667, 0.2459], ["H", 0.3333, 0.5, 0.2459], ["H", 0.5, 0.8333, 0.2459], ["H", 0.6667, 0.6667, 0.2459], ["H", 0.6667, 0.1667, 0.2459], ["H", 0.8333, 0.5, 0.2459], ["H", 0.0, 0.8333, 0.2459], ["H", 1.0, 0.3333, 0.2459], ["O", 0.6685, 0.6504, 0.717], ["O", 0.5987, 0.1356, 0.8524], ["Ca", 0.2952, 0.4469, 0.7547], ["Ca", 0.1823, 0.1748, 0.6334], ["O", 0.8593, 0.1713, 0.6765], ["Ca", 0.5439, 0.7976, 0.8169], ["O", 0.9874, 0.0523, 0.9632], ["La", 0.7618, 0.1161, 0.7719], ["O", 0.4316, 0.521, 0.8517], ["O", 0.0147, 0.9494, 0.7166], ["La", 0.7746, 0.3277, 0.6883], ["La", 0.665, 0.6896, 0.7629], ["O", 0.7248, 0.3105, 0.7753], ["O", 0.4076, 0.8026, 0.6656], ["O", 0.3354, 0.7724, 0.8289], ["O", 0.0105, 0.4695, 0.9618], ["O", 0.8966, 0.7056, 0.7667], ["O", 0.3529, 0.6374, 0.722], ["O", 0.7065, 0.4977, 0.667], ["La", 0.4874, 0.4211, 0.6998], ["O", 0.1487, 0.8409, 0.6724], ["O", 0.1039, 0.3229, 0.9194], ["O", 0.7261, 0.6157, 0.9127], ["O", 0.9317, 0.5158, 0.825], ["O", 0.6712, 0.0637, 0.9709], ["Ca", 0.5578, 0.7645, 0.695], ["O", 0.5101, 0.4603, 0.7633], ["Ca", 0.0331, 0.6804, 0.6363], ["Ca", 0.2311, 0.3741, 0.8737], ["La", 0.338, 0.7619, 0.8768], ["O", 0.4243, 0.6695, 0.9094], ["O", 0.3843, 0.2843, 0.9032], ["O", 0.3562, 0.1574, 0.6107], ["Ca", 0.9667, 0.5444, 0.8727], ["O", 0.3485, 0.2156, 0.6676], ["O", 0.6492, 0.8667, 0.858], ["O", 0.4439, 0.6624, 0.7808], ["La", 0.3865, 0.0143, 0.8211], ["La", 0.0756, 0.9402, 0.7635], ["La", 0.8465, 0.8496, 0.9333], ["O", 0.1482, 0.6124, 0.7684], ["La", 0.1938, 0.67, 0.6935], ["La", 0.4872, 0.2397, 0.7587], ["O", 0.656, 0.9208, 0.7347], ["Ca", 0.0452, 0.1557, 0.811], ["Ca", 0.4722, 0.1391, 0.888], ["O", 0.1298, 0.5551, 0.6541], ["O", 0.5345, 0.9716, 0.7901], ["Ca", 0.8892, 0.545, 0.9352], ["La", 0.6503, 0.6629, 0.8663], ["Ca", 0.7208, 0.3115, 0.8204], ["La", 0.862, 0.2313, 0.9348], ["La", 0.8825, 0.0681, 0.7146], ["La", 0.1882, 0.1806, 0.9345], ["La", 0.0806, 0.955, 0.865], ["La", 0.3327, 0.5823, 0.6351], ["Ca", 0.2446, 0.0613, 0.7036], ["O", 0.6784, 0.6642, 0.8151], ["La", 0.3824, 0.9736, 0.643], ["O", 0.9415, 0.0483, 0.7687], ["Ca", 0.5348, 0.3213, 0.638], ["O", 0.6074, 0.3105, 0.7176], ["O", 0.2934, 0.967, 0.8647], ["O", 0.3193, 0.1177, 0.962], ["La", 0.3867, 0.8043, 0.7561], ["O", 0.3367, 0.7541, 0.9651], ["O", 0.9755, 0.0287, 0.6121], ["O", 0.8473, 0.1769, 0.8175], ["O", 0.7771, 0.02, 0.9131], ["O", 0.42, 0.9531, 0.9149], ["O", 0.3062, 0.2606, 0.7295], ["Ca", 0.6852, 0.6569, 0.6405], ["O", 0.2067, 0.8149, 0.6097], ["O", 0.6868, 0.3769, 0.9604], ["O", 0.1616, 0.5337, 0.8636], ["O", 0.8357, 0.2366, 0.6072], ["O", 0.6098, 0.1689, 0.6534], ["O", 0.1276, 0.6752, 0.913], ["O", 0.3014, 0.9804, 0.7462], ["O", 0.0481, 0.1488, 0.8585], ["O", 0.7685, 0.8491, 0.6701], ["O", 0.8497, 0.6559, 0.6119], ["La", 0.2271, 0.878, 0.9393], ["O", 0.536, 0.9557, 0.6089], ["Ca", 0.5546, 0.8796, 0.9369], ["La", 0.2347, 0.5476, 0.937], ["O", 0.4656, 0.5661, 0.6661], ["O", 0.2133, 0.3699, 0.7989], ["O", 0.6614, 0.7887, 0.9621], ["O", 0.3862, 0.443, 0.9642], ["La", 0.7901, 0.0995, 0.8636], ["Ca", 0.4491, 0.4447, 0.8103], ["Ca", 0.9024, 0.7016, 0.8154], ["O", 0.0903, 0.9589, 0.9155], ["O", 0.915, 0.7188, 0.9629], ["O", 0.4731, 0.2454, 0.8084], ["O", 0.1991, 0.3636, 0.6117], ["La", 0.7585, 0.0625, 0.6378], ["O", 0.832, 0.3574, 0.9028], ["La", 0.9167, 0.4966, 0.7538], ["O", 0.5149, 0.5189, 0.6114], ["La", 0.8759, 0.7346, 0.6948], ["La", 0.5467, 0.4382, 0.9342], ["La", 0.1639, 0.5439, 0.8145], ["O", 0.8817, 0.271, 0.7328], ["O", 0.1044, 0.9523, 0.8134], ["O", 0.9043, 0.7278, 0.8616], ["O", 0.951, 0.5693, 0.708]]}, "structure_after_r2scan": {"lattice_angstrom": [[9.567, 5.524, 0.0], [-9.567, 5.524, 0.0], [0.0, 0.0, 48.994]], "sites_fractional": [["Ga", 0.9987, 0.4872, 0.5679], ["Ga", 0.1707, 0.8319, 0.5752], ["Ga", 0.9982, 0.0018, 0.5769], ["Ga", 0.1736, 0.3283, 0.5751], ["Ga", 0.3344, 0.6583, 0.5647], ["Ga", 0.3422, 0.1627, 0.575], ["Ga", 0.5081, 0.5062, 0.5745], ["Ga", 0.6662, 0.8277, 0.5673], ["Ga", 0.5012, 0.9898, 0.5744], ["Ga", 0.686, 0.3209, 0.5737], ["Ga", 0.839, 0.6663, 0.575], ["Ga", 0.8304, 0.173, 0.5728], ["N", 0.1656, 0.6595, 0.5595], ["N", 0.3371, 0.9937, 0.5603], ["N", 0.1725, 0.1627, 0.561], ["N", 0.3365, 0.4929, 0.5584], ["N", 0.4992, 0.8255, 0.5578], ["N", 0.5152, 0.3365, 0.5631], ["N", 0.6759, 0.6671, 0.5586], ["N", 0.8304, 0.002, 0.5607], ["N", 0.6585, 0.1525, 0.5572], ["N", 0.8375, 0.4968, 0.5597], ["N", 0.0043, 0.8356, 0.5615], ["N", 0.0076, 0.3268, 0.559], ["Ga", 0.1653, 0.6674, 0.5188], ["Ga", 0.3341, 0.9998, 0.5207], ["Ga", 0.1675, 0.1654, 0.5212], ["Ga", 0.3332, 0.4962, 0.5189], ["Ga", 0.501, 0.8352, 0.5181], ["Ga", 0.5021, 0.3332, 0.5217], ["Ga", 0.668, 0.6654, 0.5192], ["Ga", 0.835, 0.0019, 0.5201], ["Ga", 0.6649, 0.165, 0.5189], ["Ga", 0.8321, 0.4998, 0.5195], ["Ga", 0.0007, 0.8347, 0.5214], ["Ga", 0.0016, 0.3313, 0.5192], ["N", 0.0, 0.5, 0.5066], ["N", 0.1667, 0.8333, 0.5066], ["N", 0.0, 0.0, 0.5066], ["N", 0.1667, 0.3333, 0.5066], ["N", 0.3333, 0.6667, 0.5066], ["N", 0.3333, 0.1667, 0.5066], ["N", 0.5, 0.5, 0.5066], ["N", 0.6667, 0.8333, 0.5066], ["N", 0.5, 0.0, 0.5066], ["N", 0.6667, 0.3333, 0.5066], ["N", 0.8333, 0.6667, 0.5066], ["N", 0.8333, 0.1667, 0.5066], ["Ga", 0.0, 0.5, 0.4667], ["Ga", 0.1667, 0.8333, 0.4667], ["Ga", 0.0, 0.0, 0.4667], ["Ga", 0.1667, 0.3333, 0.4667], ["Ga", 0.3333, 0.6667, 0.4667], ["Ga", 0.3333, 0.1667, 0.4667], ["Ga", 0.5, 0.5, 0.4667], ["Ga", 0.6667, 0.8333, 0.4667], ["Ga", 0.5, 0.0, 0.4667], ["Ga", 0.6667, 0.3333, 0.4667], ["Ga", 0.8333, 0.6667, 0.4667], ["Ga", 0.8333, 0.1667, 0.4667], ["N", 0.1667, 0.6667, 0.4536], ["N", 0.3333, 1.0, 0.4536], ["N", 0.1667, 0.1667, 0.4536], ["N", 0.3333, 0.5, 0.4536], ["N", 0.5, 0.8333, 0.4536], ["N", 0.5, 0.3333, 0.4536], ["N", 0.6667, 0.6667, 0.4536], ["N", 0.8333, 1.0, 0.4536], ["N", 0.6667, 0.1667, 0.4536], ["N", 0.8333, 0.5, 0.4536], ["N", 0.0, 0.8333, 0.4536], ["N", 1.0, 0.3333, 0.4536], ["Ga", 0.1667, 0.6667, 0.4136], ["Ga", 0.3333, 1.0, 0.4136], ["Ga", 0.1667, 0.1667, 0.4136], ["Ga", 0.3333, 0.5, 0.4136], ["Ga", 0.5, 0.8333, 0.4136], ["Ga", 0.5, 0.3333, 0.4136], ["Ga", 0.6667, 0.6667, 0.4136], ["Ga", 0.8333, 1.0, 0.4136], ["Ga", 0.6667, 0.1667, 0.4136], ["Ga", 0.8333, 0.5, 0.4136], ["Ga", 0.0, 0.8333, 0.4136], ["Ga", 1.0, 0.3333, 0.4136], ["N", 0.0, 0.5, 0.4006], ["N", 0.1667, 0.8333, 0.4006], ["N", 0.0, 0.0, 0.4006], ["N", 0.1667, 0.3333, 0.4006], ["N", 0.3333, 0.6667, 0.4006], ["N", 0.3333, 0.1667, 0.4006], ["N", 0.5, 0.5, 0.4006], ["N", 0.6667, 0.8333, 0.4006], ["N", 0.5, 0.0, 0.4006], ["N", 0.6667, 0.3333, 0.4006], ["N", 0.8333, 0.6667, 0.4006], ["N", 0.8333, 0.1667, 0.4006], ["Ga", 0.0, 0.5, 0.3606], ["Ga", 0.1667, 0.8333, 0.3606], ["Ga", 0.0, 0.0, 0.3606], ["Ga", 0.1667, 0.3333, 0.3606], ["Ga", 0.3333, 0.6667, 0.3606], ["Ga", 0.3333, 0.1667, 0.3606], ["Ga", 0.5, 0.5, 0.3606], ["Ga", 0.6667, 0.8333, 0.3606], ["Ga", 0.5, 0.0, 0.3606], ["Ga", 0.6667, 0.3333, 0.3606], ["Ga", 0.8333, 0.6667, 0.3606], ["Ga", 0.8333, 0.1667, 0.3606], ["N", 0.1667, 0.6667, 0.3476], ["N", 0.3333, 1.0, 0.3476], ["N", 0.1667, 0.1667, 0.3476], ["N", 0.3333, 0.5, 0.3476], ["N", 0.5, 0.8333, 0.3476], ["N", 0.5, 0.3333, 0.3476], ["N", 0.6667, 0.6667, 0.3476], ["N", 0.8333, 1.0, 0.3476], ["N", 0.6667, 0.1667, 0.3476], ["N", 0.8333, 0.5, 0.3476], ["N", 0.0, 0.8333, 0.3476], ["N", 1.0, 0.3333, 0.3476], ["H", 0.3333, 1.0, 0.3268], ["H", 0.1667, 0.1667, 0.3268], ["H", 0.3333, 0.5, 0.3268], ["H", 0.5, 0.8333, 0.3268], ["H", 0.6667, 0.6667, 0.3268], ["H", 0.6667, 0.1667, 0.3268], ["H", 0.8333, 0.5, 0.3268], ["H", 0.0, 0.8333, 0.3268], ["H", 1.0, 0.3333, 0.3268], ["Ga", 0.9916, 0.4872, 0.998], ["Ga", 0.1649, 0.8347, 0.0072], ["Ga", 0.9959, 0.0108, 0.9993], ["Ga", 0.1831, 0.341, 0.9998], ["Ga", 0.3309, 0.6811, 0.9993], ["Ga", 0.3279, 0.1533, 0.9991], ["Ga", 0.4831, 0.4916, 0.0021], ["Ga", 0.6617, 0.8204, 0.9982], ["Ga", 0.5237, 0.0106, 0.0], ["Ga", 0.6615, 0.349, 0.9974], ["Ga", 0.8429, 0.6711, 0.9975], ["Ga", 0.812, 0.1504, 0.0009], ["N", 0.1556, 0.6607, 0.0132], ["N", 0.3433, 0.9951, 0.0135], ["N", 0.169, 0.1682, 0.013], ["N", 0.332, 0.5157, 0.0147], ["N", 0.5042, 0.8358, 0.0129], ["N", 0.4873, 0.3268, 0.0128], ["N", 0.6653, 0.6551, 0.0122], ["N", 0.8226, 0.9907, 0.0137], ["N", 0.668, 0.1861, 0.0146], ["N", 0.8356, 0.5032, 0.0123], ["N", 0.0015, 0.8445, 0.0135], ["N", 0.9984, 0.3213, 0.0108], ["Ga", 0.165, 0.6635, 0.0533], ["Ga", 0.3369, 0.0015, 0.0535], ["Ga", 0.1669, 0.1668, 0.0526], ["Ga", 0.333, 0.5021, 0.0538], ["Ga", 0.501, 0.8336, 0.0526], ["Ga", 0.4992, 0.332, 0.0526], ["Ga", 0.6671, 0.6655, 0.0522], ["Ga", 0.8316, 0.9983, 0.0529], ["Ga", 0.6669, 0.17, 0.0534], ["Ga", 0.8335, 0.5003, 0.0519], ["Ga", 0.9976, 0.8346, 0.0534], ["Ga", 1.0, 0.3312, 0.0517], ["N", 0.0, 0.5, 0.0661], ["N", 0.1667, 0.8333, 0.0661], ["N", 0.0, 0.0, 0.0661], ["N", 0.1667, 0.3333, 0.0661], ["N", 0.3333, 0.6667, 0.0661], ["N", 0.3333, 0.1667, 0.0661], ["N", 0.5, 0.5, 0.0661], ["N", 0.6667, 0.8333, 0.0661], ["N", 0.5, 0.0, 0.0661], ["N", 0.6667, 0.3333, 0.0661], ["N", 0.8333, 0.6667, 0.0661], ["N", 0.8333, 0.1667, 0.0661], ["Ga", 0.0, 0.5, 0.106], ["Ga", 0.1667, 0.8333, 0.106], ["Ga", 0.0, 0.0, 0.106], ["Ga", 0.1667, 0.3333, 0.106], ["Ga", 0.3333, 0.6667, 0.106], ["Ga", 0.3333, 0.1667, 0.106], ["Ga", 0.5, 0.5, 0.106], ["Ga", 0.6667, 0.8333, 0.106], ["Ga", 0.5, 0.0, 0.106], ["Ga", 0.6667, 0.3333, 0.106], ["Ga", 0.8333, 0.6667, 0.106], ["Ga", 0.8333, 0.1667, 0.106], ["N", 0.1667, 0.6667, 0.1191], ["N", 0.3333, 1.0, 0.1191], ["N", 0.1667, 0.1667, 0.1191], ["N", 0.3333, 0.5, 0.1191], ["N", 0.5, 0.8333, 0.1191], ["N", 0.5, 0.3333, 0.1191], ["N", 0.6667, 0.6667, 0.1191], ["N", 0.8333, 1.0, 0.1191], ["N", 0.6667, 0.1667, 0.1191], ["N", 0.8333, 0.5, 0.1191], ["N", 0.0, 0.8333, 0.1191], ["N", 1.0, 0.3333, 0.1191], ["Ga", 0.1667, 0.6667, 0.159], ["Ga", 0.3333, 1.0, 0.159], ["Ga", 0.1667, 0.1667, 0.159], ["Ga", 0.3333, 0.5, 0.159], ["Ga", 0.5, 0.8333, 0.159], ["Ga", 0.5, 0.3333, 0.159], ["Ga", 0.6667, 0.6667, 0.159], ["Ga", 0.8333, 1.0, 0.159], ["Ga", 0.6667, 0.1667, 0.159], ["Ga", 0.8333, 0.5, 0.159], ["Ga", 0.0, 0.8333, 0.159], ["Ga", 1.0, 0.3333, 0.159], ["N", 0.0, 0.5, 0.1721], ["N", 0.1667, 0.8333, 0.1721], ["N", 0.0, 0.0, 0.1721], ["N", 0.1667, 0.3333, 0.1721], ["N", 0.3333, 0.6667, 0.1721], ["N", 0.3333, 0.1667, 0.1721], ["N", 0.5, 0.5, 0.1721], ["N", 0.6667, 0.8333, 0.1721], ["N", 0.5, 0.0, 0.1721], ["N", 0.6667, 0.3333, 0.1721], ["N", 0.8333, 0.6667, 0.1721], ["N", 0.8333, 0.1667, 0.1721], ["Ga", 0.0, 0.5, 0.212], ["Ga", 0.1667, 0.8333, 0.212], ["Ga", 0.0, 0.0, 0.212], ["Ga", 0.1667, 0.3333, 0.212], ["Ga", 0.3333, 0.6667, 0.212], ["Ga", 0.3333, 0.1667, 0.212], ["Ga", 0.5, 0.5, 0.212], ["Ga", 0.6667, 0.8333, 0.212], ["Ga", 0.5, 0.0, 0.212], ["Ga", 0.6667, 0.3333, 0.212], ["Ga", 0.8333, 0.6667, 0.212], ["Ga", 0.8333, 0.1667, 0.212], ["N", 0.1667, 0.6667, 0.2251], ["N", 0.3333, 1.0, 0.2251], ["N", 0.1667, 0.1667, 0.2251], ["N", 0.3333, 0.5, 0.2251], ["N", 0.5, 0.8333, 0.2251], ["N", 0.5, 0.3333, 0.2251], ["N", 0.6667, 0.6667, 0.2251], ["N", 0.8333, 1.0, 0.2251], ["N", 0.6667, 0.1667, 0.2251], ["N", 0.8333, 0.5, 0.2251], ["N", 0.0, 0.8333, 0.2251], ["N", 1.0, 0.3333, 0.2251], ["H", 0.3333, 1.0, 0.2459], ["H", 0.1667, 0.1667, 0.2459], ["H", 0.3333, 0.5, 0.2459], ["H", 0.5, 0.8333, 0.2459], ["H", 0.6667, 0.6667, 0.2459], ["H", 0.6667, 0.1667, 0.2459], ["H", 0.8333, 0.5, 0.2459], ["H", 0.0, 0.8333, 0.2459], ["H", 1.0, 0.3333, 0.2459], ["O", 0.656, 0.6424, 0.7156], ["O", 0.584, 0.1301, 0.8538], ["Ca", 0.278, 0.4413, 0.7556], ["Ca", 0.1801, 0.1703, 0.6342], ["O", 0.8652, 0.1707, 0.675], ["Ca", 0.5401, 0.8094, 0.8151], ["O", 0.9724, 0.0519, 0.9637], ["La", 0.7453, 0.1053, 0.7708], ["O", 0.4277, 0.4922, 0.8534], ["O", 0.9993, 0.9348, 0.7162], ["La", 0.7737, 0.3193, 0.6909], ["La", 0.6507, 0.6855, 0.762], ["O", 0.7144, 0.3029, 0.7757], ["O", 0.3907, 0.7871, 0.6657], ["O", 0.3266, 0.7709, 0.8286], ["O", 0.9775, 0.4457, 0.9612], ["O", 0.8815, 0.6965, 0.767], ["O", 0.3392, 0.6239, 0.7218], ["O", 0.7128, 0.4956, 0.6653], ["La", 0.4703, 0.4098, 0.7019], ["O", 0.1332, 0.8238, 0.6724], ["O", 0.0883, 0.3054, 0.918], ["O", 0.7177, 0.6166, 0.9123], ["O", 0.9209, 0.5044, 0.8252], ["O", 0.6673, 0.0565, 0.9706], ["Ca", 0.5418, 0.7528, 0.6951], ["O", 0.4955, 0.4519, 0.7619], ["Ca", 0.0081, 0.6577, 0.6369], ["Ca", 0.2204, 0.3599, 0.8741], ["La", 0.3537, 0.7674, 0.8753], ["O", 0.4178, 0.6348, 0.9129], ["O", 0.3789, 0.2915, 0.907], ["O", 0.3562, 0.1552, 0.6117], ["Ca", 0.9568, 0.537, 0.8736], ["O", 0.3403, 0.1933, 0.6679], ["O", 0.5984, 0.8471, 0.8598], ["O", 0.431, 0.657, 0.7815], ["La", 0.3663, 0.0113, 0.8219], ["La", 0.0613, 0.9323, 0.764], ["La", 0.8438, 0.8467, 0.9335], ["O", 0.1363, 0.599, 0.769], ["La", 0.1774, 0.6528, 0.6941], ["La", 0.4754, 0.228, 0.7593], ["O", 0.6436, 0.9062, 0.7349], ["Ca", 0.0261, 0.1471, 0.8114], ["Ca", 0.4649, 0.1394, 0.8906], ["O", 0.1094, 0.5397, 0.6547], ["O", 0.5135, 0.9717, 0.7881], ["Ca", 0.848, 0.5226, 0.9356], ["La", 0.6395, 0.6573, 0.8651], ["Ca", 0.7047, 0.2979, 0.8208], ["La", 0.8523, 0.2087, 0.934], ["La", 0.8698, 0.0523, 0.7135], ["La", 0.1858, 0.1779, 0.9367], ["La", 0.0669, 0.9484, 0.8651], ["La", 0.3215, 0.5769, 0.6358], ["Ca", 0.2316, 0.0503, 0.7045], ["O", 0.6664, 0.6689, 0.815], ["La", 0.3612, 0.9555, 0.6443], ["O", 0.927, 0.0395, 0.7684], ["Ca", 0.5375, 0.2984, 0.6422], ["O", 0.5897, 0.2954, 0.7168], ["O", 0.2837, 0.9673, 0.8662], ["O", 0.2838, 0.0743, 0.9649], ["La", 0.3685, 0.7956, 0.7562], ["O", 0.3175, 0.7322, 0.9638], ["O", 0.9721, 0.0326, 0.612], ["O", 0.8172, 0.1476, 0.8179], ["O", 0.7606, 0.9943, 0.9129], ["O", 0.4102, 0.9351, 0.9141], ["O", 0.2854, 0.2487, 0.7293], ["Ca", 0.6717, 0.6521, 0.6407], ["O", 0.1888, 0.8002, 0.6106], ["O", 0.6475, 0.4062, 0.9627], ["O", 0.1638, 0.5352, 0.8667], ["O", 0.8057, 0.2722, 0.6014], ["O", 0.6029, 0.1456, 0.6559], ["O", 0.0863, 0.6562, 0.9131], ["O", 0.2837, 0.9707, 0.7464], ["O", 0.0296, 0.138, 0.8581], ["O", 0.7466, 0.8548, 0.6684], ["O", 0.8315, 0.6441, 0.6111], ["La", 0.2057, 0.863, 0.9372], ["O", 0.529, 0.9533, 0.6092], ["Ca", 0.5366, 0.8585, 0.9378], ["La", 0.1909, 0.5349, 0.9316], ["O", 0.4546, 0.5488, 0.6654], ["O", 0.1983, 0.3641, 0.8005], ["O", 0.6418, 0.7607, 0.9623], ["O", 0.3099, 0.3918, 0.9684], ["La", 0.7663, 0.0874, 0.8642], ["Ca", 0.4383, 0.4407, 0.8099], ["Ca", 0.8876, 0.6915, 0.8155], ["O", 0.0794, 0.9565, 0.9153], ["O", 0.9189, 0.7174, 0.9627], ["O", 0.4656, 0.2435, 0.808], ["O", 0.1997, 0.3573, 0.6113], ["La", 0.7448, 0.0509, 0.6401], ["O", 0.8171, 0.3342, 0.9023], ["La", 0.9047, 0.4919, 0.7561], ["O", 0.5128, 0.5842, 0.6072], ["La", 0.8653, 0.7182, 0.6952], ["La", 0.5143, 0.4909, 0.9334], ["La", 0.1552, 0.5407, 0.8158], ["O", 0.863, 0.2551, 0.7316], ["O", 0.0974, 0.9448, 0.8135], ["O", 0.8898, 0.7219, 0.8608], ["O", 0.938, 0.5585, 0.7096]]}, "definitions": "The barrier for holes is the channel's valence edge less the insulator's, and that for electrons is the insulator's conduction edge less the channel's. By our own rule, the glass's valence edge passes over one filled level for every 20 anions, which in oxides usually puts it 0.2 to 0.7 eV under the highest, and with nitrogen can put it further. Its conduction edge passes over up to as many empty levels that are spread over fewer than ten atoms.", "run_times": ["r²SCAN and HSE06 on the channel's crystal (4 atoms): 11 s on 16 vCPUs (Intel Xeon).", "melt, quench and vibrations of the glass with PET-MAD, 6 runs (99 atoms): 762 to 4,415 s each on 4 vCPUs (AMD EPYC, Intel Xeon).", "r²SCAN relaxation of the glass in the DFT code, 6 runs (99 atoms): 246 to 858 s each on 16 vCPUs (AMD EPYC, Intel Xeon).", "levels of the glass in the DFT code, once with HSE06 and twice with dielectric-dependent PBE0, 6 runs (99 atoms): 327 to 1,084 s each on 16 vCPUs (AMD EPYC, Intel Xeon).", "melt and quench of the insulator on the channel with PET-MAD, 10 runs (276 atoms): 715 to 1,442 s each on 16 vCPUs (AMD EPYC, Intel Xeon).", "r²SCAN relaxation of the stack in the DFT code, 10 runs (366 atoms): 566 to 914 s each on 16 vCPUs (AMD EPYC, Intel Xeon)."]}